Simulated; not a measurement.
{"formula": "InS", "space_group": "R3m", "property": "Bader charges", "method": {"name": "r²SCAN+rVV10, with Bader's analysis of the density", "program": "our DFT code", "known_error": "In our tests on over 100 crystals, our DFT code's and VASP's mean charges of an element differed by 0.01 e in the median, and by about 0.3 e at most, in perchlorates, where our DFT code's match a calculation with all the electrons."}, "notes": ["A Bader charge is not an oxidation state: in a salt it's usually smaller, and in an alloy it also counts how the atoms share the space.", "Our own script averages the atoms' charges, and gives any maximum of the density on a bond between two like atoms of a non-metal or metalloid to those atoms.", "The remaining notes are on the crystal's structure and ground state.", "The gap in r²SCAN+rVV10 is typically 20 to 30% too narrow, by our tests."], "structure": {"cell": {"a": 3.869, "c": 24.354}, "sites": [["In", "3a", 0, 0, 0], ["In", "3a", 0, 0, 0.1146], ["S", "3a", 0, 0, 0.2853], ["S", "3a", 0, 0, 0.4959]], "relaxed_in": "r²SCAN+rVV10", "starting_structure": "a calculated one from the Open Quantum Materials Database"}, "values": {"mean_charges_e": {"In": 0.89, "S": -0.89}, "mean_basin_volumes_Å3": {"In": 22.8, "S": 29.8}}, "ground_state": {"method": "r²SCAN+rVV10", "program": "our DFT code", "energy_above_hull_meV_per_atom": 14, "magnetic_order": "none"}, "repeats": [{"of": "Bader's analysis", "report": ["The program critic2 divided VASP's r²SCAN+rVV10 density of our DFT code's structure among the atoms by Bader's method.", "Bader charges, in e, as each element's mean: In +0.88 and S −0.88."]}], "notes_on_the_results": {"notes": ["The remaining notes are on the crystal's structure and ground state.", "The crystal lies 14 meV per atom above another structure of this formula, a measured one (COD 1540925) in space group Pnnm."]}, "run_times": {"this_property": ["Our DFT code, r²SCAN+rVV10 single point with Bader charges (4 atoms, 432 k-points): 8 s on 4 vCPUs (AMD EPYC)."]}}